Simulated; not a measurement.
{"formula": "SrCaMgCl6", "space_group": "P-31c", "property": "orbital make-up of the electronic states", "method": {"name": "r²SCAN+rVV10, with Löwdin's projections of the states", "program": "our DFT code", "known_error": "In our tests on 61 crystals, our DFT code and VASP agreed within 0.05 eV on a centre and 1 point on a share nine times in ten, but another choice of orbitals often changes a share by 10 to 60% of itself, and typically moves a centre by 0.1 eV, or by 0.3 for an early metal's d and 0.7 for a metal's p."}, "notes": ["Our DFT code projects the states on free atoms' orbitals, made orthogonal by Löwdin's method, and our own script averages over energy, so counts and shares are approximate.", "A shell's centre is the mean energy of the middle 80% of its filled states, over all its element's atoms, and its marks are the means around their 10% and 90% points. Its count includes its share of the bonds, so a formally empty shell has one too.", "Energies are from the valence-band top, and states are counted down to −17 eV. A shell may have gaps between its marks, so its centre is a mean and needn't be a level. Weight in a distant band can pull a mark far out, and the centre too.", "The shares of the highest filled and the lowest empty state are means over any states that are degenerate with them. Those within 0.3 eV can differ, since a flatter band nearby can outweigh that state.", "The rest of the states lies in shells that aren't named, such as most elements' outer s, or in no orbital, as between the atoms. At the lowest empty state it is so large that the named shells are a poor description. Most metals' empty p shells aren't projected on, so their neighbours' counts and shares take in part of that weight.", "The empty d shells of Sr and Ca are projected on for the shares, and not for the counts.", "The d shells of Sr and Ca are wide enough to take in part of the neighbours' states, so their weight in the filled states can be too high.", "The remaining notes are on the crystal's structure and ground state.", "The gap of a halide in r²SCAN+rVV10 is typically 25 to 35% too narrow, by our tests."], "values": {"filled_shells": {"Cl 3p": {"electrons_per_atom": 5.8, "centre_eV": -1.18, "lower_mark_eV": -2.3, "upper_mark_eV": -0.3}}, "shares_within_0.3_eV_of_the_valence_band_top_percent": {"Cl 3p": 98, "Sr 4d": 1, "Ca 3d": 1}, "shares_within_0.3_eV_of_the_conduction_band_bottom_percent": {"Ca 3d": 36, "Sr 4d": 31, "Cl 3p": 2, "the rest": 31}, "shares_of_the_highest_filled_state_percent": {"Cl 3p": 100}, "shares_of_the_lowest_empty_state_percent": {"Ca 3d": 4, "the rest": 96}}, "structure": {"cell": {"a": 6.729, "c": 12.299}, "sites": [["Sr", "2b", 0, 0, 0], ["Ca", "2c", "1/3", "2/3", 0.25], ["Mg", "2d", "2/3", "1/3", 0.25], ["Cl", "12i", 0.0237, 0.3675, 0.6324]], "relaxed_in": "r²SCAN+rVV10", "starting_structure": "a calculated one from the Alexandria database"}, "ground_state": {"method": "r²SCAN+rVV10", "program": "our DFT code", "energy_above_hull_meV_per_atom": 30, "magnetic_order": "none"}, "run_times": {"this_property": ["Our DFT code, r²SCAN+rVV10 single point with density of states, 2 runs (18 atoms, 75 k-points, 500-point k-mesh for the density of states): 39 to 45 s each on 16 vCPUs (Intel Xeon).", "Of these, the runs added for the analysis of the shells (methods run: r²SCAN+rVV10) used 10 vCPU-minutes.", "Of these, the runs added for the analysis of the band edges (methods run: r²SCAN+rVV10) used 12 vCPU-minutes.", "A calculation may also rest on runs that weren't added for it."]}}